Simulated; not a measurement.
{"material": "amorphous SiO₂/largely crystalline HfO₂ with an oxide layer of 75% Y and 25% Tl", "family": "dipole layers between amorphous silica and largely crystalline hafnia", "design": {"dopant": "Tl", "codopant": "Y", "share": 75}, "added_cations_1e14_per_cm2": {"Tl": 1.81, "Y": 5.44}, "method": "Learned potentials made this structure. NEP89 quenched the two films, and PET-MAD relaxed them, and then, with every mass set to 25 u, melted the middle of the stack at 5000 K, held it at 3200 K for 4.5 ps, cooled it to 1400 K in 9 ps and then to 100 K, and relaxed it. r²SCAN at 500 eV (PAW, Γ point, dipole correction) then relaxed it for up to 12 steps, towards 0.12 eV/Å. Atoms tagged 0 stayed where the potentials put them, and those tagged 2 moved as one body. The undoped stacks' and crystalline oxides' values were calculated beforehand in the DFT code, with the same PAW files. A threshold shift is the vacuum step of a blank, which is the same stack with a layer of HfO₂, less this stack's.", "check_against_measurements": "This method missed its check: for six elements, differences between mean shifts were 0.32 V off, where 0.25 was allowed and predicting no change gives 0.44. That supports a large change's direction, and not its size. The other quantities are unchecked. No measured shift was compared for Tl. Measured with Y alone, in other stacks: −0.14 V for 0.1 nm of its oxide, and −0.22 V for 0.7 nm (Zheng et al., IEEE Transactions on Electron Devices, 2022).", "limits": "There is no silicon channel, gate metal or fixed charge, and the layer was put at the interface by hand. The potentials have no explicit long-range electrostatics. PET-MAD's energies favour large dipoles more than r²SCAN's do, so it probably exaggerates differences between layers. The slab's free faces can set its gap. The melt's height is fixed by an assumed volume for each oxide, which the added thickness mostly repeats.", "note": "This is one small glass. Its step scatters from glass to glass by 0.6 to 1.2 V, depending on the layer, so only the mean of many is a prediction. A state's shares are as the DFT code divides it among the atoms, and another division would give other shares.", "zero_of_the_shifts": "The blank only adds HfO₂ to HfO₂, which should shift nothing, yet its vacuum step lies 0.26 ± 0.05 V from that of the stack with no layer, for an unknown cause. So the zero of these shifts is unsure by about that much, and those from the blank were mostly more negative than the measured ones.", "threshold_shift_of_all_cells_V": {"mean": -0.614, "standard_error": 0.071, "cells": 126, "mean_from_the_stack_with_no_layer": -0.345}, "r2SCAN": {"vacuum_step_hafnia_less_silica_eV": -0.254, "slab_gap_eV": 3.658, "highest_filled_state_shares": {"Si": 0.0, "O": 0.9, "Hf": 0.02, "Y": 0.05, "Tl": 0.03}, "lowest_empty_state_shares": {"Si": 0.01, "O": 0.37, "Hf": 0.14, "Y": 0.04, "Tl": 0.44}, "threshold_shift_V": -1.587, "largest_force_left_eV_per_angstrom": 0.777, "dopants": {"Tl": {"effective_coordination_number": 1.1, "oxygen_bond_angstrom": 2.277, "share_of_its_oxygens_on_Si": 0.5, "share_of_its_oxygens_on_Hf": 0.0}, "Y": {"effective_coordination_number": 5.41, "oxygen_bond_angstrom": 2.299, "share_of_its_oxygens_on_Si": 0.05, "share_of_its_oxygens_on_Hf": 0.74}}, "Si_O_Si_bridges": 47, "oxygens_on_one_Si": 2, "O_O_bonds": 0}, "structure_from_the_learned_potentials": {"cell_angstrom": [10.5, 10.5, 29.0], "elements": "Si O O O O Si Si O O O Si O Si O O Si Si O Si Si O O O O O O O Si O O Si O O O O O O O Si O Si Si O O Si O Si O O O O Si O O O O Si O O O Si O O Si O O Si O O Si Si Si O O O O Hf O O Hf Hf O O O O O Hf O O O O O Hf O O O Hf O O O O O O Hf O O Hf Hf Hf O O O O O Hf O O Hf Hf Hf O O Hf O O Hf O O O O Hf Hf O O Hf O Hf O Hf Hf O Hf Hf O Y O O Tl Y O Y O Y Y Tl Y O O O O O O", "tags": "111110100100100011010101010011010011110010011010100100100001111001011011112111211211121112121122212211112122121221111112222221212122112222122222111111111111111111", "positions_angstrom": [[8.661, 2.398, 12.424], [7.173, 8.052, 20.127], [1.998, 8.363, 11.151], [6.882, 7.872, 12.002], [9.032, 6.631, 12.842], [1.683, 9.349, 5.748], [9.26, 6.696, 9.479], [3.358, 4.165, 8.344], [4.925, 0.256, 5.506], [8.868, 9.288, 12.96], [9.61, 0.079, 5.932], [5.833, 0.377, 7.972], [3.304, 1.933, 11.297], [0.012, 7.313, 8.624], [5.95, 8.423, 5.176], [5.747, 9.278, 8.242], [7.69, 2.487, 9.747], [2.443, 3.208, 11.814], [7.364, 8.308, 6.02], [6.094, 1.223, 11.776], [2.105, 6.207, 7.591], [0.549, 4.828, 12.547], [8.967, 1.576, 5.754], [9.652, 1.442, 13.356], [4.511, 8.769, 7.297], [5.629, 8.924, 9.81], [7.072, 8.589, 7.604], [4.584, 9.181, 5.703], [6.954, 3.863, 9.937], [2.79, 5.926, 12.132], [1.116, 0.447, 8.053], [4.744, 2.087, 12.024], [8.209, 4.13, 6.444], [3.106, 8.949, 5.025], [9.46, 5.467, 10.556], [2.385, 2.268, 15.065], [8.96, 2.274, 10.842], [5.754, 10.191, 12.166], [8.014, 2.541, 6.676], [8.266, 6.064, 8.345], [8.486, 7.979, 12.073], [0.682, 6.831, 7.22], [0.907, 7.991, 6.141], [0.188, 10.267, 11.572], [5.683, 8.766, 11.412], [1.533, 2.036, 8.038], [10.139, 10.334, 13.073], [8.243, 2.182, 8.248], [1.59, 4.974, 10.029], [2.145, 10.183, 7.06], [6.48, 2.259, 6.269], [1.632, 9.942, 10.979], [10.131, 0.107, 7.49], [10.202, 5.732, 6.564], [7.171, 1.865, 12.811], [7.892, 6.78, 5.851], [8.597, 5.654, 6.795], [3.987, 2.076, 7.078], [8.492, 9.428, 5.613], [8.908, 7.939, 10.496], [1.854, 4.691, 11.606], [3.561, 6.594, 9.753], [6.695, 1.261, 10.292], [5.31, 1.259, 6.71], [0.48, 10.253, 5.054], [3.531, 1.986, 9.709], [3.064, 2.584, 8.276], [1.455, 10.279, 9.447], [4.396, 7.956, 11.912], [2.675, 5.5, 8.911], [3.158, 7.228, 11.216], [9.529, 5.235, 12.157], [3.52, 10.121, 16.532], [5.453, 2.997, 18.178], [1.937, 9.369, 22.161], [0.334, 3.754, 16.473], [7.158, 9.489, 18.717], [8.806, 8.224, 18.115], [8.936, 9.369, 22.16], [3.687, 9.54, 18.508], [1.891, 6.867, 19.743], [3.688, 9.043, 23.974], [3.819, 0.258, 20.279], [3.632, 8.025, 19.979], [0.05, 0.28, 20.324], [1.933, 1.396, 21.96], [0.057, 4.201, 18.409], [0.181, 5.497, 20.268], [3.601, 5.531, 20.296], [5.436, 4.117, 22.16], [7.163, 2.779, 20.094], [8.937, 4.121, 22.163], [5.381, 6.961, 19.899], [5.523, 0.284, 18.302], [3.686, 1.35, 23.914], [0.186, 6.602, 23.924], [3.688, 10.482, 22.443], [7.146, 5.164, 16.598], [7.187, 6.601, 23.919], [1.938, 4.121, 22.158], [0.174, 8.022, 19.974], [7.15, 0.235, 20.338], [2.515, 2.59, 18.031], [5.478, 1.669, 19.858], [0.189, 3.791, 23.973], [0.35, 10.22, 16.693], [5.436, 7.897, 23.55], [0.186, 10.484, 22.444], [7.151, 4.278, 18.452], [7.185, 3.791, 23.975], [0.302, 2.742, 19.785], [0.186, 9.045, 23.973], [8.934, 1.397, 21.963], [3.766, 2.834, 20.185], [3.723, 4.224, 18.627], [5.323, 5.586, 18.452], [1.903, 5.36, 18.228], [8.905, 1.685, 19.832], [8.961, 6.89, 19.854], [8.936, 7.897, 23.55], [8.938, 6.648, 21.966], [3.688, 6.601, 23.922], [5.436, 2.645, 23.549], [5.434, 1.396, 21.963], [0.186, 1.351, 23.916], [2.061, 1.656, 19.879], [7.185, 9.042, 23.974], [1.932, 0.109, 18.695], [5.434, 6.644, 21.966], [1.918, 8.205, 18.066], [8.937, 2.646, 23.549], [1.936, 7.898, 23.554], [9.091, 5.627, 18.253], [7.244, 5.504, 20.191], [0.187, 5.236, 22.451], [5.438, 9.367, 22.158], [3.688, 5.235, 22.448], [7.187, 1.35, 23.92], [0.122, 9.614, 18.587], [7.187, 5.233, 22.448], [1.935, 6.648, 21.969], [1.937, 2.646, 23.546], [7.188, 10.484, 22.446], [3.686, 3.792, 23.974], [3.893, 1.946, 16.435], [2.708, 0.466, 11.652], [8.787, 0.26, 18.397], [6.1, 9.9, 15.272], [0.522, 1.62, 15.611], [3.29, 7.012, 15.559], [8.726, 6.772, 16.304], [3.9, 4.401, 16.512], [1.778, 8.654, 15.792], [1.964, 5.235, 15.827], [5.907, 4.867, 11.673], [5.277, 6.462, 16.393], [8.806, 3.068, 18.25], [8.681, 3.993, 12.796], [0.372, 6.874, 15.738], [5.46, 8.211, 18.15], [0.73, 10.071, 14.174], [6.9, 7.809, 15.635]]}, "structure_after_r2SCAN": {"cell_angstrom": [10.5, 10.5, 29.0], "elements": "Si O O O O Si Si O O O Si O Si O O Si Si O Si Si O O O O O O O Si O O Si O O O O O O O Si O Si Si O O Si O Si O O O O Si O O O O Si O O O Si O O Si O O Si O O Si Si Si O O O O Hf O O Hf Hf O O O O O Hf O O O O O Hf O O O Hf O O O O O O Hf O O Hf Hf Hf O O O O O Hf O O Hf Hf Hf O O Hf O O Hf O O O O Hf Hf O O Hf O Hf O Hf Hf O Hf Hf O Y O O Tl Y O Y O Y Y Tl Y O O O O O O", "tags": "111110100100100011010101010011010011110010011010100100100001111001011011112111211211121112121122212211112122121221111112222221212122112222122222111111111111111111", "positions_angstrom": [[8.641, 2.348, 12.412], [5.948, 7.892, 20.126], [1.957, 8.312, 11.092], [6.809, 7.725, 11.92], [9.014, 6.596, 12.763], [1.683, 9.349, 5.748], [9.264, 6.678, 9.472], [3.358, 4.165, 8.344], [4.925, 0.256, 5.506], [8.683, 9.246, 12.88], [9.61, 0.079, 5.932], [5.833, 0.377, 7.972], [3.273, 1.875, 11.274], [0.012, 7.313, 8.624], [5.95, 8.423, 5.176], [5.747, 9.278, 8.242], [7.679, 2.447, 9.756], [2.446, 3.178, 11.784], [7.364, 8.308, 6.02], [6.09, 1.167, 11.752], [2.105, 6.207, 7.591], [0.55, 4.822, 12.53], [8.967, 1.576, 5.754], [9.535, 1.332, 13.307], [4.511, 8.769, 7.297], [5.598, 8.913, 9.796], [7.072, 8.589, 7.604], [4.584, 9.181, 5.703], [6.906, 3.799, 9.995], [2.812, 5.893, 12.104], [1.116, 0.447, 8.053], [4.718, 2.0, 11.983], [8.209, 4.13, 6.444], [3.106, 8.949, 5.025], [9.491, 5.429, 10.512], [1.557, 2.42, 15.175], [8.955, 2.247, 10.824], [5.792, 10.131, 12.161], [8.014, 2.541, 6.676], [8.266, 6.064, 8.345], [8.407, 7.918, 12.015], [0.682, 6.831, 7.22], [0.907, 7.991, 6.141], [0.169, 10.132, 11.69], [5.662, 8.722, 11.397], [1.533, 2.036, 8.038], [9.983, 10.244, 13.14], [8.243, 2.182, 8.248], [1.592, 4.961, 10.022], [2.145, 10.183, 7.06], [6.48, 2.259, 6.269], [1.568, 9.894, 10.994], [10.131, 0.107, 7.49], [10.202, 5.732, 6.564], [7.105, 1.92, 12.762], [7.892, 6.78, 5.851], [8.597, 5.654, 6.795], [3.987, 2.076, 7.078], [8.492, 9.428, 5.613], [8.856, 7.914, 10.448], [1.863, 4.669, 11.602], [3.568, 6.586, 9.74], [6.711, 1.19, 10.274], [5.31, 1.259, 6.71], [0.48, 10.253, 5.054], [3.518, 1.941, 9.689], [3.064, 2.584, 8.276], [1.363, 10.291, 9.471], [4.338, 7.979, 11.901], [2.675, 5.5, 8.911], [3.134, 7.207, 11.197], [9.526, 5.198, 12.116], [2.243, 10.107, 16.519], [4.378, 2.852, 18.235], [0.754, 9.201, 22.154], [-0.63, 3.241, 16.648], [5.944, 9.312, 18.717], [7.541, 8.006, 18.135], [7.753, 9.201, 22.152], [2.465, 9.386, 18.442], [0.742, 6.646, 19.743], [2.505, 8.875, 23.967], [2.569, 0.077, 20.197], [2.439, 7.891, 20.013], [-1.112, 0.096, 20.312], [0.75, 1.228, 21.952], [-1.107, 4.012, 18.399], [-0.994, 5.323, 20.264], [2.441, 5.376, 20.301], [4.253, 3.949, 22.153], [6.008, 2.599, 20.131], [7.754, 3.953, 22.156], [4.153, 6.841, 19.916], [4.352, 0.168, 18.238], [2.503, 1.182, 23.907], [-0.998, 6.434, 23.917], [2.505, 10.314, 22.436], [5.992, 4.964, 16.619], [6.004, 6.433, 23.912], [0.755, 3.952, 22.151], [-0.992, 7.816, 19.898], [5.948, 0.063, 20.32], [1.626, 2.215, 17.986], [4.32, 1.506, 19.865], [-0.994, 3.623, 23.966], [-0.942, 9.566, 16.603], [4.253, 7.728, 23.543], [-0.997, 10.316, 22.437], [6.035, 4.134, 18.513], [6.002, 3.623, 23.968], [-0.808, 2.557, 19.754], [-0.997, 8.876, 23.966], [7.751, 1.229, 21.956], [2.59, 2.672, 20.218], [2.602, 4.038, 18.666], [4.182, 5.432, 18.5], [0.791, 5.061, 18.254], [7.757, 1.493, 19.835], [7.766, 6.699, 19.867], [7.753, 7.729, 23.543], [7.755, 6.48, 21.958], [2.505, 6.432, 23.915], [4.253, 2.477, 23.542], [4.251, 1.228, 21.956], [-0.997, 1.182, 23.909], [0.905, 1.439, 19.857], [6.002, 8.874, 23.967], [0.602, -0.0, 18.498], [4.251, 6.476, 21.959], [0.885, 7.951, 18.058], [7.754, 2.477, 23.542], [0.753, 7.73, 23.546], [7.915, 5.436, 18.261], [6.112, 5.332, 20.223], [-0.996, 5.068, 22.443], [4.254, 9.199, 22.15], [2.504, 5.066, 22.441], [6.004, 1.182, 23.913], [-1.143, 9.366, 18.548], [6.004, 5.065, 22.441], [0.752, 6.48, 21.962], [0.754, 2.478, 23.538], [6.005, 10.316, 22.439], [2.503, 3.624, 23.966], [3.18, 1.87, 16.423], [2.664, 0.419, 11.637], [7.604, 0.065, 18.393], [4.966, 9.595, 15.214], [0.19, 1.048, 16.22], [2.138, 6.55, 15.441], [7.58, 6.556, 16.338], [2.92, 4.195, 16.593], [0.565, 8.055, 15.813], [0.941, 4.564, 15.704], [5.903, 4.746, 11.836], [4.11, 6.223, 16.391], [7.644, 2.891, 18.297], [8.701, 3.953, 12.764], [-0.782, 6.282, 15.77], [4.219, 8.089, 18.114], [0.374, 9.828, 14.36], [5.742, 7.559, 15.542]]}, "run_times": ["melt and quench of 2 cells with the learned potential PET-MAD, 64 runs (162 atoms): 1,993 to 5,493 s each on 4 vCPUs (AMD EPYC, Intel Xeon).", "r²SCAN relaxation, 126 runs (162 atoms): 98 to 1,571 s each on 16 vCPUs (AMD EPYC, Intel Xeon).", "HSE06 single point, 3 runs (162 atoms): 834 to 1,563 s each on 16 vCPUs (Intel Xeon)."]}